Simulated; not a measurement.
{"material": "amorphous Ge₂₄As₂₁Ga₁₆Se₃₉", "family": "infrared chalcogenide glasses", "design": {"base": "Se", "second": "Ga", "second_percent": 16, "third": "As", "third_percent": 21, "fourth": "Ge", "fourth_percent": 24}, "nominal_atomic_percent": {"As": 21.0, "Ga": 16.0, "Ge": 24.0, "Se": 39.0}, "method": "One cell of this glass, which learned potentials quenched from the melt and DFT then relaxed. One cell's values scatter about the glass's. The melts were cooled under a load, which was chosen to bring six trial glasses near their measured densities. So fast a quench leaves more disorder than a real glass has, and the composition may really crystallise or unmix. VASP then calculated the cells in r²SCAN+rVV10 at one k-point, without spin. A cell counts as relaxed if no force is over 0.15 eV/Å. A learned potential proposes how the ions follow a strain or a field, and directions in which it slides are pinned. That can leave one cell's modulus a fifth too high. The moduli are Voigt's averages, an upper bound. Neighbours are counted within 0.4 Å of the sum of their covalent radii but not across four-membered rings, and their means are over the atoms. The mean bond length averages each kind of bond's median. The formation energy is from the elements' crystals and molecules, whose runs had their own cutoff and k-meshes, with no correction. The electrons' responses are plain r²SCAN's. The spectrum is of independent electrons on a finer mesh, with the empty bands raised by HSE06's shift. Tauc's line is fitted where α is 100,000 to 400,000 per cm. The index is at 1550 nm, from that spectrum alone. The index leaves out the defects' absorption, below the Tauc gap or under 0.25 eV in r²SCAN. A nearly gapless cell's index can be a fifth from the others'.", "check_against_measurements": {"summary": "Against measurements on chalcogenide films and glasses, this method's mean error, and its root-mean-square error in a change, were: density 3% low and 4% (32 cases, and 1 with no value); Young's modulus 14% low and 20% (32 cases); index 7% high and 11% (18 cases); dielectric constant κ 4% high and 24% (8 cases, and 2 with no value); Tauc gap 22% low and 29% (27 cases). Over amorphous materials of all sorts, they were 1% high and 2% for 50 bond lengths, and 1% high and 13% for 53 coordination numbers. Between like materials the Tauc gap did no better than predicting no change. There were too few cases to judge dielectric constant κ. No formation energy or thermal conductivity was compared.", "properties": {"density": {"bar": "met", "least_change_taken_as_resolved": "10%"}, "Young's modulus": {"bar": "missed, with an error in a change of 20%, against a bar of 13% and 44% for predicting no change", "least_change_taken_as_resolved": "22%"}, "refractive index": {"bar": "missed, with an error in a change of 11%, against a bar of 3.5% and 22% for predicting no change", "least_change_taken_as_resolved": "13%"}, "mean bond length": {"bar": "missed, with an error in a change of 2.7% among films, against a bar of 2% and 22% for predicting no change", "least_change_taken_as_resolved": "4%"}, "mean coordination number": {"bar": "missed, with an error in a change of 13% (15% among films), against a bar of 10% and 69% for predicting no change", "least_change_taken_as_resolved": "17%"}}, "failed": {"Tauc gap, between like materials": "an error in a change of 29%, against a bar of 9% and 24% for predicting no change"}}, "atoms_in_the_cell": {"As": 20, "Ga": 16, "Ge": 23, "Se": 38}, "density_g_per_cm3": 4.818, "youngs_modulus_gpa": 38.596, "mean_coordination": 3.237, "mean_bond_length_angstrom": 2.464, "formation_energy_ev_per_atom": -0.224, "static_dielectric_constant": 15.986, "refractive_index": 3.375, "tauc_gap_ev": 0.99, "bulk_modulus_gpa": 27.248, "shear_modulus_gpa": 15.268, "electronic_dielectric_constant": 10.252, "hse06_gap_between_levels_at_gamma_ev": 1.028, "failures": [], "structure_from_the_learned_potential": {"cubic_cell_side_angstrom": 13.605, "positions_angstrom": {"As": [[10.3, 11.421, 10.028], [1.341, 8.638, 3.175], [1.286, 3.726, 6.96], [12.301, 0.157, 6.032], [10.6, 1.02, 7.576], [9.631, 10.732, 7.779], [11.844, 9.991, 4.548], [3.845, 0.153, 5.49], [1.214, 11.669, 4.813], [7.975, 0.162, 11.017], [2.392, 9.444, 5.269], [13.538, 10.746, 2.899], [6.904, 0.087, 7.911], [0.525, 2.655, 10.459], [2.871, 8.093, 1.274], [3.083, 12.514, 3.463], [11.662, 13.547, 9.564], [0.368, 12.995, 8.842], [5.085, 8.83, 2.225], [11.773, 2.06, 10.932]], "Ga": [[11.997, 7.623, 5.088], [13.509, 9.199, 11.882], [5.87, 12.467, 11.273], [11.967, 1.19, 13.264], [1.729, 12.6, 10.953], [4.592, 10.876, 8.715], [10.289, 4.254, 13.515], [7.556, 8.999, 11.729], [10.64, 4.848, 6.779], [6.969, 5.481, 6.563], [7.038, 2.299, 6.852], [4.216, 7.24, 7.653], [10.89, 7.405, 12.898], [5.945, 2.222, 0.552], [7.502, 5.704, 13.241], [0.687, 4.825, 11.709]], "Ge": [[5.33, 12.16, 6.736], [11.756, 11.314, 6.651], [11.89, 7.365, 8.373], [8.335, 4.32, 3.144], [6.007, 10.958, 1.208], [0.007, 6.486, 3.679], [7.002, 2.203, 11.947], [5.757, 4.917, 9.513], [7.061, 12.557, 2.961], [9.145, 12.481, 4.419], [4.332, 4.168, 3.531], [1.687, 1.191, 12.063], [3.764, 2.483, 12.677], [2.745, 5.528, 1.758], [1.312, 5.815, 5.701], [3.17, 7.793, 10.852], [2.539, 2.922, 4.969], [11.92, 9.549, 9.97], [4.236, 10.351, 3.949], [8.797, 12.906, 13.162], [13.105, 2.616, 5.57], [5.659, 0.728, 3.972], [8.947, 12.905, 6.916]], "Se": [[0.318, 5.28, 1.725], [8.576, 4.031, 7.735], [6.551, 7.44, 7.877], [0.213, 7.751, 6.843], [11.196, 0.044, 3.873], [1.825, 10.545, 12.161], [7.578, 2.105, 4.505], [6.674, 10.509, 10.023], [10.116, 7.277, 6.562], [0.808, 1.958, 3.677], [5.05, 2.577, 10.558], [3.397, 5.678, 9.353], [9.446, 6.368, 0.969], [5.198, 3.837, 7.122], [0.746, 7.131, 10.718], [8.533, 4.124, 11.663], [7.928, 0.658, 1.378], [7.416, 6.202, 4.379], [11.076, 12.526, 13.44], [4.299, 1.808, 2.32], [12.323, 8.932, 0.302], [9.659, 8.087, 10.918], [9.605, 10.149, 3.876], [11.417, 4.1, 4.681], [3.932, 12.945, 9.791], [8.128, 10.499, 0.08], [6.317, 10.655, 5.113], [3.556, 6.614, 5.391], [4.712, 12.338, 13.386], [0.577, 0.984, 0.505], [6.025, 7.343, 12.43], [12.025, 5.011, 8.704], [2.995, 9.127, 8.597], [13.579, 10.708, 8.15], [2.894, 4.853, 12.928], [10.84, 2.546, 1.304], [6.357, 4.499, 1.384], [11.882, 5.31, 12.093]]}}, "structure_relaxed_by_dft": {"cubic_cell_side_angstrom": 13.592, "positions_angstrom": {"As": [[10.272, 11.347, 9.946], [1.492, 8.626, 3.098], [1.194, 3.945, 6.872], [12.354, 0.346, 5.956], [10.605, 1.04, 7.548], [9.692, 10.708, 7.681], [11.862, 9.633, 4.571], [3.922, 13.592, 5.568], [1.247, 11.595, 4.856], [7.986, 0.127, 11.045], [2.397, 9.302, 5.301], [13.547, 10.659, 2.994], [6.922, 0.033, 7.892], [0.447, 2.703, 10.363], [3.031, 8.222, 1.173], [3.163, 12.399, 3.535], [11.632, 13.529, 9.554], [0.339, 12.947, 8.798], [5.187, 8.796, 2.257], [11.707, 2.1, 10.911]], "Ga": [[11.984, 7.035, 5.106], [13.431, 9.26, 11.894], [5.859, 12.429, 11.312], [11.936, 1.246, 13.268], [1.684, 12.615, 10.92], [4.597, 10.816, 8.74], [10.263, 4.281, 13.59], [7.513, 8.951, 11.762], [10.384, 5.005, 7.025], [6.909, 5.458, 6.591], [6.916, 2.258, 6.847], [4.171, 7.216, 7.638], [10.823, 7.439, 12.924], [5.88, 2.181, 0.575], [7.461, 5.696, 13.282], [0.672, 4.832, 11.671]], "Ge": [[5.417, 12.011, 6.762], [11.804, 11.307, 6.466], [11.813, 7.505, 8.346], [8.318, 4.313, 3.153], [6.07, 10.94, 1.275], [0.219, 6.515, 3.483], [7.022, 2.195, 11.98], [5.703, 4.944, 9.494], [7.092, 12.523, 3.002], [9.238, 12.483, 4.38], [4.158, 4.34, 3.68], [1.644, 1.258, 11.963], [3.756, 2.477, 12.601], [2.895, 5.602, 1.581], [1.848, 5.307, 4.932], [3.118, 7.746, 10.843], [2.524, 2.714, 5.041], [11.991, 9.564, 9.892], [4.311, 10.242, 4.054], [8.814, 12.854, 13.186], [12.99, 2.868, 5.532], [5.664, 0.694, 3.995], [8.978, 12.893, 6.863]], "Se": [[0.504, 5.47, 1.412], [8.403, 3.947, 7.885], [6.511, 7.381, 7.979], [0.062, 7.559, 6.827], [11.226, 0.153, 3.815], [1.801, 10.568, 12.126], [7.562, 2.134, 4.529], [6.675, 10.462, 10.053], [9.963, 7.433, 6.715], [0.609, 2.247, 3.583], [5.1, 2.521, 10.532], [3.294, 5.658, 9.281], [9.388, 6.404, 1.038], [5.087, 3.832, 7.108], [0.683, 7.143, 10.77], [8.525, 4.144, 11.696], [7.94, 0.617, 1.401], [7.469, 6.205, 4.44], [11.11, 12.535, 13.441], [4.291, 1.758, 2.374], [12.245, 8.99, 0.331], [9.572, 8.051, 10.942], [9.725, 10.207, 3.704], [11.194, 4.519, 4.825], [3.93, 12.905, 9.805], [8.166, 10.454, 0.117], [6.421, 10.49, 5.192], [3.782, 6.779, 5.271], [4.694, 12.21, 13.422], [0.599, 1.158, 0.464], [5.952, 7.336, 12.487], [11.723, 5.195, 8.955], [2.954, 9.102, 8.581], [13.541, 10.651, 8.118], [3.005, 4.861, 12.697], [10.79, 2.552, 1.382], [6.326, 4.466, 1.401], [11.87, 5.334, 12.208]]}}, "run_times": ["melt and quench on a learned NEP in LAMMPS, and an anneal on PET-MAD-S 1.6, 6 runs (97 to 103 atoms): 756 to 2,469 s each on 4 vCPUs (AMD EPYC, Intel Xeon).", "r²SCAN+rVV10 relaxation in VASP, 6 runs (97 to 103 atoms): 535 to 1,484 s each on 16 vCPUs (AMD EPYC).", "r²SCAN response to a field in VASP, 4 runs (97 to 103 atoms): 2,017 to 3,483 s each on 16 vCPUs (AMD EPYC).", "r²SCAN+rVV10 force constants in VASP, 4 runs (97 to 103 atoms): 374 to 827 s each on 16 vCPUs (AMD EPYC, Intel Xeon).", "r²SCAN+rVV10 elastic constants in VASP, 6 runs (97 to 103 atoms): 568 to 1,193 s each on 16 vCPUs (AMD EPYC, Intel Xeon).", "HSE06 levels in VASP, 4 runs (97 to 103 atoms): 170 to 566 s each on 16 vCPUs (AMD EPYC).", "r²SCAN optical spectrum in VASP, 4 runs (97 to 103 atoms): 380 to 1,104 s each on 16 vCPUs (AMD EPYC)."]}